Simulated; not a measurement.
{"formula": "Hg3CdS4", "space_group": "Pmn2_1", "property": "point defect", "of": {"defect": "Hg on Cd's site"}, "method": {"name": "DD-RSH-CAM supercell at one k-point, with the atoms held where r²SCAN+rVV10 left them after a search in PBEsol, and corrected for its size", "program": "VASP 6.6.1, with our DFT code for the band gap and the permittivities, and pydefect 0.10.1 for the correction"}, "notes": ["An electron that might trap itself beside it wasn't sought. This Hg has no valence electron left to give once the defect's charge is 0, so at +2 the further holes are on the host's atoms. Only the nearest neighbours are listed, so longer bonds may be left out."], "caution": "Some of these results are doubtful; see the notes after them.", "values": {"host_band_gap_eV": 1.12, "stable_charges": [2, 0], "further_charges_may_be_stable": true, "transition_levels": [{"charges": "+2/0", "above_valence_band_eV": 0.13, "below_conduction_band_eV": 0.99}]}, "structure": {"cell": {"a": 8.323, "b": 7.209, "c": 6.791}, "sites": [["Hg", "2a", 0, 0.1672, 0], ["Hg", "4b", 0.2497, 0.3333, 0.4999], ["Cd", "2a", 0, 0.8327, 0.4997], ["S", "2a", 0, 0.1641, 0.6231], ["S", "2a", 0, 0.8332, 0.1262], ["S", "4b", 0.2486, 0.6673, 0.6229]], "relaxed_in": "r²SCAN+rVV10", "starting_structure": "a calculated one from the Alexandria database"}, "ground_state": {"method": "r²SCAN+rVV10", "program": "our DFT code", "energy_above_hull_meV_per_atom": 36, "magnetic_order": "none"}, "notes_on_the_results": {"notes": ["Those differ slightly, which adds to the error of any difference between the runs, and can by itself fail a check.", "Charges from +2 to −2 were calculated, in a supercell of 48 atoms whose images lie 9.9 Å apart. There, at one mean-value k-point, away from Γ, VASP relaxed 17 defect structures with PBEsol, and then, with r²SCAN+rVV10, the best at each charge that the defect held. A relaxation stops, often at its first step in the second functional, once it is predicted to gain under 4 meV more in the first or 8 meV in the second, and that gain is counted. One that runs out of steps may have up to 50 meV left. The size correction (after Kumagai and Oba) uses a static permittivity of 15.6 to 16.8 by axis, from our DFT code's perturbation theory with r²SCAN. That functional gives this crystal a direct gap of only 0.31 eV, so the permittivity is a rough one, from a coarse k-mesh that avoids the points of high symmetry.", "VASP then ran DD-RSH-CAM on two of the defect's structures and on the perfect cell, with the atoms held. Those are the states that were stable in r²SCAN or might become so, and the hybrid hasn't tested any other charge. The valence-band top is the perfect cell's highest level, moved by r²SCAN's step from its k-point to the true top, and the gap of 1.1 eV is DD-RSH-CAM's by our DFT code. These values leave out spin–orbit coupling, which narrows the ground state's gap by 0.04 eV. DD-RSH-CAM's share of exact exchange falls from 100% at short range to 12% at long range, which is the inverse of the crystal's electronic permittivity, and is half way between at 0.4 Å.", "As the Fermi level rises through the gap, the defect's charge goes from +2 to 0. (+2/0) lies 0.13 eV above the valence-band top and 0.99 eV below the conduction-band bottom. It takes more than one electron at once, and there the charge +1 lies at most 0.13 eV higher (which is what a free hole adds to the charge of 0), so the size of any negative U isn't known. No negative state was found to be stable in the gap.", "Counting from the valence-band top, the study from r²SCAN+rVV10's energies, in HSE06's gap of 0.9 eV, has no level in the gap.", "At a charge of 0, it has 4 S at 2.55 Å, where Cd had 4 S at 2.53 Å. At a charge of +2, it has 2 S at 2.37 Å, where Cd had 4 S at 2.53 Å (of which 2 S are now 2.93 to 2.97 Å away), and lies 1.2 Å off the site, and 2 S atoms have moved 1.0 Å off their sites, and two S have formed a bond of 2.10 Å.", "That near the valence-band top, and at so high a charge, (+2/0) may not lie in the gap at all, given the error of the correction for the cell's size.", "Another form of this crystal is 1 meV per atom lower, so this one may be unstable to a distortion that this supercell can't hold.", "The remaining notes are on the crystal's structure and ground state.", "In r²SCAN+rVV10, a gap as narrow as this crystal's is often half the real one, or less."], "on_the_method": {"known_error": "This sort of defect wasn't checked systematically, but donors' levels deeper than 0.1 eV were 0.4 eV from measured ones on average, and anion vacancies' 0.2 eV."}}, "run_times": {"this_property": ["Our DFT code, r²SCAN DFPT permittivity and Born charges with their ground state (16 atoms, 96 k-points, further k-points of its own for the field's response): 3.8 min on 16 vCPUs (AMD EPYC).", "Our DFT code, RPA@r²SCAN dielectric matrix at one q-point with its ground state (16 atoms, 2 k-points, 1,700 empty bands, 150 eV screening cutoff): 59 s on 16 vCPUs (AMD EPYC).", "Our DFT code, DD-RSH-CAM single point (16 atoms, 54 k-points): 3.3 min on 32 vCPUs (AMD EPYC).", "Our DFT code, r²SCAN single point, 2 runs (16 atoms): 17 s (24 k-points) and 50 s (96 k-points) on 4 vCPUs (AMD EPYC).", "Our DFT code, r²SCAN single point with band energies (16 atoms, 72 k-points, bands at 93 k-points): 28 s on 16 vCPUs (AMD EPYC).", "Our DFT code, r²SCAN single point with band energies (16 atoms, 72 k-points, bands at 4 k-points): 35 s on 4 vCPUs (AMD EPYC).", "Our DFT code, HSE06 single point (16 atoms, 54 k-points): 2.0 min on 32 vCPUs (AMD EPYC).", "Our DFT code, r²SCAN single point with band energies (16 atoms, 54 k-points, bands at 4 k-points): 30 s on 4 vCPUs (AMD EPYC).", "Our DFT code, r²SCAN DFPT permittivity and Born charges with their ground state (16 atoms, 24 k-points): 4.3 min on 16 vCPUs (AMD EPYC).", "Our DFT code, r²SCAN DFPT Γ-point phonons with their ground state (16 atoms, 24 k-points): 37 min on 16 vCPUs (AMD EPYC).", "pydefect, finite-size charge corrections, 15 runs: 2 to 3 s each on 4 vCPUs, summing to 32 s.", "Its runs, timed or not, include those on the perfect crystal, and the semilocal search for the defect's structures."]}}